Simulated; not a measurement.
{"formula": "RhAu2Bi8", "space_group": "C2/m", "property": "orbital make-up of the electronic states", "method": {"name": "r²SCAN+rVV10, with Löwdin's projections of the states", "program": "our DFT code", "known_error": "In our tests on 61 crystals, our DFT code and VASP agreed within 0.05 eV on a centre and 1 point on a share nine times in ten, but another choice of orbitals often changes a share by 10 to 60% of itself, and typically moves a centre by 0.1 eV, or by 0.3 for an early metal's d and 0.7 for a metal's p."}, "notes": ["Our DFT code projects the states on free atoms' orbitals, made orthogonal by Löwdin's method, and our own script averages over energy, so counts and shares are approximate.", "A shell's centre is the mean energy of the middle 80% of its filled states, over all its element's atoms, and its marks are the means around their 10% and 90% points. Its count includes its share of the bonds, so a formally empty shell has one too.", "Energies are from the Fermi level, and states are counted down to −12 eV, or −17 for Bi 6s and Bi 6p. A shell may have gaps between its marks, so its centre is a mean and needn't be a level. Weight in a distant band can pull a mark far out, and the centre too.", "Densities of states are of both spins, and are converged to about 5%, except beside narrow peaks and in dips. Those at the Fermi level are averaged over about 0.1 eV, so beside a steep edge they take in its tail.", "The rest of the states lies in shells that aren't named, such as most elements' outer s, or in no orbital, as between the atoms. Most metals' empty p shells aren't projected on, so their neighbours' counts and shares take in part of that weight.", "These states are calculated without spin–orbit coupling, which would split Au 5d and Bi 6p."], "values": {"filled_shells": {"Rh 4d": {"electrons_per_atom": 8.5, "centre_eV": -2.47, "lower_mark_eV": -4.4, "upper_mark_eV": -1.1}, "Au 5d": {"electrons_per_atom": 9.7, "centre_eV": -4.63, "lower_mark_eV": -5.4, "upper_mark_eV": -3.1}, "Bi 6s": {"electrons_per_atom": 1.9, "centre_eV": -10.95, "lower_mark_eV": -12.7, "upper_mark_eV": -5.8}, "Bi 6p": {"electrons_per_atom": 3.1, "centre_eV": -2.91, "lower_mark_eV": -6.9, "upper_mark_eV": -0.6}}, "states_at_the_fermi_level_per_eV_per_atom": 0.47, "mean_states_per_eV_per_atom_in_ranges_from_the_fermi_level": {"−1.5 to 0 eV": 0.58, "−0.3 to 0 eV": 0.47, "0 to 0.3 eV": 0.4, "0 to 1.5 eV": 0.44}, "shares_at_the_fermi_level_percent": {"Bi 6p": 72, "Rh 4d": 10, "Bi 6s": 7, "Au 5d": 4, "the rest": 7}, "states_at_the_fermi_level_per_eV_per_atom_of_its_element": {"Rh 4d": 0.5, "Au 5d": 0.1, "Bi 6s": 0.048, "Bi 6p": 0.46}}, "structure": {"cell": {"a": 10.306, "b": 8.99, "c": 6.893, "beta": 98.6}, "sites": [["Rh", "2a", 0, 0, 0], ["Au", "4i", 0.1407, 0, 0.4148], ["Bi", "4i", 0.271, 0, 0.0696], ["Bi", "4i", 0.3777, 0, 0.6704], ["Bi", "8j", 0.0706, 0.2105, 0.7419]], "relaxed_in": "r²SCAN+rVV10", "starting_structure": "a calculated one from the Alexandria database"}, "ground_state": {"method": "r²SCAN+rVV10", "program": "our DFT code", "energy_above_hull_meV_per_atom": 108, "magnetic_order": "none"}, "notes_on_the_results": {"notes": ["Within 1.5 eV of the Fermi level the density of states, per eV and atom and averaged over about 0.1 eV, is highest (0.83) at the lower end of that range. Within 1.5 eV of the Fermi level it is lowest (0.37) at +0.25 eV.", "The remaining notes are on the crystal's structure and ground state.", "Spin–orbit coupling takes the ground state's density of states at the Fermi level from 0.47 to 0.58 per eV per atom."]}, "run_times": {"this_property": ["Our DFT code, r²SCAN+rVV10 single point with density of states (11 atoms, 180 k-points, 10×10×10 k-mesh for the density of states): 94 s on 16 vCPUs (Intel Xeon)."]}}